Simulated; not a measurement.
{"formula": "Bi2SnSe4", "space_group": "Cmcm", "property": "relaxed structure and formation energy", "method": {"name": "r²SCAN+rVV10", "program": "dft"}, "notes": ["A learned potential took the relaxation's first steps, and DFT finished it. No distortion of lower symmetry was looked for, except any that an order of spins or orbitals brings, so the crystal may be unstable against one.", "The values with spin–orbit coupling rest on a further run, with no atom moved. All the others leave it out. In our tests on four compounds of Pb, formation energies lay 0.12 eV per atom below measured enthalpies on average without the coupling, and 0.03 below with it.", "The hull is built from a list of measured and predicted phases of these elements, in the same method. Most of those were relaxed by a learned potential and then loosely by DFT, which in a few left the potential's cell as it was.", "Without spin–orbit coupling, which lowers free atoms of Tl, Pb, Bi and Po, the cohesive energy is too high.", "A label such as Se1 counts that element's sites, in the structure's order.", "The formation energy is relative to rhombohedral Bi, grey Sn and trigonal Se.", "Its two gaps alone don't show whether spin–orbit coupling has inverted the bands.", "Without spin–orbit coupling, the gap in r²SCAN+rVV10 of a compound of Pb, Bi or Po can be far wider than the real one, as it is in PbTe and Bi₂Te₃.", "With spin–orbit coupling a gap in r²SCAN+rVV10 is usually too narrow, unless the bands are inverted, so it needn't be nearer the real one than the gap without."], "structure": {"cell": {"a": 4.135, "b": 13.682, "c": 14.157}, "sites": [["Bi", "8f", 0, 0.3599, 0.0637], ["Sn", "4c", 0, 0.0939, 0.25], ["Se", "4a", 0, 0, 0], ["Se", "4c", 0, 0.457, 0.25], ["Se", "8f", 0, 0.2753, 0.6223]], "relaxed_in": "r²SCAN+rVV10", "before_relaxation": {"source": "a calculated one from the Alexandria database", "space_group": "Cmcm", "cell": {"a": 4.173, "b": 13.891, "c": 14.338}, "sites": [["Bi", "8f", 0, 0.3604, 0.0636], ["Sn", "4c", 0, 0.0944, 0.25], ["Se", "4a", 0, 0, 0], ["Se", "4c", 0, 0.4581, 0.25], ["Se", "8f", 0, 0.2748, 0.6213]]}}, "values": {"formation_energy_eV_per_atom": -0.409, "energy_above_hull_meV_per_atom": 41, "cohesive_energy_eV_per_atom": 3.18, "band_gap_eV": 0.76, "gap_is_direct": false, "least_direct_gap_eV": 1.06, "density_g_per_cm3": 7.07, "volume_Å3_per_atom": 28.61, "magnetic_order": "none", "formation_energy_with_spin_orbit_eV_per_atom": -0.329, "band_gap_with_spin_orbit_eV": 0.18, "least_direct_gap_with_spin_orbit_eV": 0.42, "dimensions_of_bonding": 3, "is_polar": false, "nearest_neighbours_Å": {"Sn–Se": 2.79, "Bi–Se": 2.88}, "neighbours": {"Bi": "6 Se at 2.88 to 2.96 Å [BiSe₆ octahedron]", "Sn": "6 Se (2 at 2.79 and 4 at 3.28 Å, the nearest two 96° apart) [2 more Se at 3.76 Å]", "Se1": "4 Bi at 2.96 Å", "Se2": "2 Sn at 2.79 Å and 2 Bi at 2.95 Å", "Se3": "3 Bi (1 at 2.88 and 2 at 2.90 Å) and 2 Sn at 3.28 Å"}, "lowest_mixture_of_other_formulas": [{"formula": "Bi2Se3", "space_group": "R-3m", "share_of_atoms": 0.714, "formation_energy_eV_per_atom": -0.439, "structure_is_from": "the Materials Project"}, {"formula": "SnSe", "space_group": "Pnma", "share_of_atoms": 0.286, "formation_energy_eV_per_atom": -0.478, "structure_is_from": "the Materials Project"}], "energy_above_that_mixture_meV_per_atom": 41}, "notes_on_the_results": {"notes": ["Through its 6 Se, Bi shares edges with 5 Bi and 1 Sn, and corners with 3 Bi (Bi–Se–Bi 127 to 180°) and 6 Sn. Through its 6 Se, Sn shares faces with 2 Sn, edges with 2 Bi, and corners with 12 Bi.", "Another structure of this formula, one built by analogy with a form of PbBi₂Se₄, in space group R-3m, lies 30 meV per atom below the crystal. That structure has a formation energy of −0.440 eV per atom and 28.5 Å³ per atom, and is listed with 7 atoms in its primitive cell. On its own mesh of k-points, that structure's gap is 0.8 eV in r²SCAN+rVV10 (a full calculation, which looks between those k-points, may find it up to 1 eV narrower, or closed).", "No moments survive from a start with parallel spins.", "The band gap is indirect, from a point near k = (0.17, 0, 0) to the zone-boundary point k = (0, 1, 0). The least direct gap lies at the zone-boundary point k = (0, 1, 0). Here k is in the reciprocal axes of the conventional cell."], "on_the_method": {"known_error": "On compounds with a large volume per atom in our tests, it missed measured formation enthalpies by 0.06 eV per atom and volumes by 1.7% on average. Its competing phases and elements may have used any of our builds. Put on one zero, their energies agreed within 0.13 meV per atom in nine of ten, but about one magnetic run in fifty ended in another state."}}, "run_times": {"relaxation_and_ground_state": ["The learned potential PET-MAD, first guess at the structure, which DFT may not use (14 atoms): 16 s on 4 vCPUs (AMD EPYC).", "r²SCAN+rVV10 single point, 3 runs (14 atoms): from 12 s (40 k-points) to 25 s (96 k-points) on 4 vCPUs (AMD EPYC), summing to 59 s.", "r²SCAN+rVV10 relaxation (14 atoms, 48 k-points, 6 steps): 12 s on 16 vCPUs (AMD EPYC).", "r²SCAN+rVV10 single point with band energies, 2 runs (14 atoms, 80 k-points): 15 s (bands at 28 k-points) and 18 s (bands at 85 k-points) on 16 vCPUs (Intel Xeon).", "r²SCAN+rVV10+SOC single point with band energies, 2 runs (14 atoms, 40 k-points): 22 s (with a search for the band edges over many further k-points) and 25 s (bands at 13 k-points) on 16 vCPUs (AMD EPYC).", "Together these used 30 vCPU-minutes."]}}